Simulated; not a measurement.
{"formula": "Ca6ZrO8", "space_group": "Fm-3m", "property": "Seebeck coefficient against doping and temperature", "of": {"carriers": "electrons"}, "method": {"name": "Boltzmann equation at a constant relaxation time, on HSE06's bands with spin–orbit coupling, as our own script fitted them to its levels and r²SCAN's", "program": "The DFT code and BoltzTraP2 26.3.1"}, "notes": ["BoltzTraP2 interpolated the bands from 38 k-points that symmetry leaves distinct, and misses further points near the edges by about 1 meV.", "Each mass is that of one parabolic band with as many electrons and the same conductivity or Seebeck coefficient.", "While one sign of carrier conducts, the coefficient depends on how the relaxation time changes with energy, and not on its length. The second set of values has scattering in proportion to the density of states, which in doped crystals missed measurements by more, nearly always falling short, and sometimes had the wrong sign.", "The highest power factor is sought among the dopings of 10¹⁷ to 10²¹ per cm³ that give the coefficient the carriers' own sign, and leave the Fermi level within 0.5 eV of the gap.", "Doping only moves the Fermi level in the static crystal's bands, which is crude at 10²¹ per cm³. Phonon drag and polarons are left out, and whether the crystal can be so doped or so heated isn't calculated.", "The remaining notes are on the crystal's structure and ground state.", "The gap in r²SCAN is typically 20 to 30% too narrow, by our tests."], "caution": "Some of these results are doubtful; see the notes after them.", "values": {"net_doping_per_cm3": [1e+18, 1e+19, 1e+20, 1e+21], "seebeck_coefficient_microvolt_per_K": {"300 K": [-558, -361, -176, -50], "600 K": [-650, -452, -258, -95], "900 K": [-703, -504, -309, -132]}, "seebeck_coefficient_with_scattering_by_density_of_states_microvolt_per_K": {"300 K": [-498, -304, -134, -31], "600 K": [-598, -401, -211, -62], "900 K": [-651, -453, -259, -91]}, "conductivity_over_relaxation_time_1e18_per_ohm_m_s": {"300 K": [0.035, 0.35, 3.5, 34], "600 K": [0.035, 0.35, 3.5, 33], "900 K": [0.034, 0.34, 3.4, 33]}, "fermi_level_above_the_conduction_band_bottom_eV": {"300 K": [-0.1, -0.04, 0.04, 0.21], "600 K": [-0.26, -0.14, -0.01, 0.2], "900 K": [-0.44, -0.26, -0.07, 0.19]}, "conductivity_mass_in_electron_masses": {"300 K": [0.8, 0.8, 0.8, 0.83], "600 K": [0.81, 0.81, 0.81, 0.84], "900 K": [0.83, 0.83, 0.83, 0.86]}, "seebeck_mass_in_electron_masses": {"300 K": [1.7, 1.7, 1.7, 1.7], "600 K": [1.7, 1.7, 1.7, 1.7], "900 K": [1.7, 1.7, 1.7, 1.7]}, "highest_power_factor_over_relaxation_time_1e10_W_per_m_K2_s": {"300 K": 12, "600 K": 32, "900 K": 57}, "doping_at_that_power_factor_per_cm3": {"300 K": 2e+20, "600 K": 5e+20, "900 K": 9e+20}, "seebeck_coefficient_at_that_power_factor_microvolt_per_K": {"300 K": -131, "600 K": -134, "900 K": -137}, "gap_of_these_bands_eV": 5.73}, "structure": {"cell": {"a": 9.542}, "sites": [["Ca", "24d", 0, 0.25, 0.25], ["Zr", "4a", 0, 0, 0], ["O", "8c", 0.25, 0.25, 0.25], ["O", "24e", 0.2214, 0, 0]], "relaxed_in": "r²SCAN", "starting_structure": "a calculated one, made by putting other elements into a structure from the Materials Project or the Crystallography Open Database and relaxing it with the learned potential PET-OMat"}, "ground_state": {"method": "r²SCAN", "program": "dft", "energy_above_hull_meV_per_atom": 16, "magnetic_order": "none"}, "notes_on_the_results": {"notes": ["The bands are r²SCAN's, corrected by a fit to HSE06's own levels at 34 k-points. Near the edges the fit misses a point that is left out of it by about 1 meV, on average.", "The bands have a gap of 5.73 eV, against a gap of 4.61 eV in r²SCAN with spin–orbit coupling.", "Within 0.3 eV of their bottom, the conduction bands have minima at Γ (one valley, shared by 2 bands) and at Γ (one valley, 0.02 eV higher)."], "on_the_method": {"known_error": "In our only tests with gaps over 1 eV in r²SCAN, on three oxides and TiCoSb, whose gaps reach 2.2 eV, it fell short of all 14 measured coefficients, typically by a third."}}, "run_times": {"this_property": ["r²SCAN+SOC single point with band energies, 3 runs (15 atoms, 4×4×4 k-mesh): from 11 s (bands at 16 k-points) to 28 s (bands at 48 k-points) on 16 vCPUs (AMD EPYC), summing to 52 s.", "r²SCAN+SOC single point with band energies (15 atoms, 4×4×4 k-mesh, bands at 3 k-points): 24 s on 4 vCPUs (AMD EPYC).", "Gaussian-process model of a hybrid's correction to the bands, 3 runs: 2 s each on 4 vCPUs (AMD EPYC), summing to 6 s.", "HSE06+SOC single point with band energies, 2 runs (15 atoms, 16 k-points, light settings): 89 s (bands at 13 k-points) and 2.3 min (bands at 18 k-points) on 16 vCPUs (AMD EPYC).", "BoltzTraP2, band interpolation and Boltzmann transport (15 atoms, 17 bands, 38 irreducible k-points): 10 s on 4 vCPUs (AMD EPYC).", "BoltzTraP2, band interpolation and search for valleys (15 atoms, 17 bands, 38 irreducible k-points): 4 s on 4 vCPUs (AMD EPYC).", "Together these used 78 vCPU-minutes."]}}